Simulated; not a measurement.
{"formula": "Y3IrO6", "space_group": "R-3", "property": "band gap under pressure", "method": {"name": "r²SCAN, from cells of slightly less and more volume with the shape and atoms relaxed, at 0 K", "program": "dft", "known_error": "In our tests of r²SCAN on nine mostly stiff crystals without moments, the gap's dE/d ln V was on average 1.0 eV from the measured one and its dE/dP 7 meV per GPa, though a soft crystal's error per GPa can be many times that."}, "notes": ["The slopes leave out spin–orbit coupling, which can change them.", "The remaining notes are on the crystal's structure and ground state.", "In our tests on compounds of Rh, Ir, Pd, Pt or Au with oxygen or a halogen, the gap in r²SCAN was typically 30 to 50% narrower than HSE06's, which may itself be too wide.", "With spin–orbit coupling a gap in r²SCAN is usually too narrow, so it needn't be nearer the real one than the gap without."], "structure": {"cell": {"a": 9.669, "c": 9.996}, "sites": [["Y", "18f", 0.0464, 0.267, 0.1865], ["Ir", "3a", 0, 0, 0], ["Ir", "3b", 0, 0, 0.5], ["O", "18f", 0.0305, 0.197, 0.8939], ["O", "18f", 0.0366, 0.2094, 0.4017]], "relaxed_in": "r²SCAN", "starting_structure": "a calculated one from the Alexandria database"}, "values": {"gap_slope_with_pressure_meV_per_GPa": null, "gap_slope_with_log_volume_eV": null, "least_direct_gap_slope_with_log_volume_eV": null, "hydrostatic_bulk_modulus_GPa": null}, "ground_state": {"method": "r²SCAN", "program": "dft", "energy_above_hull_meV_per_atom": 78, "band_gap_eV": 2.46, "band_gap_with_spin_orbit_eV": 2.25, "magnetic_order": "none"}, "notes_on_the_results": {"notes": ["Under pressure the cell's shape doesn't follow smoothly, so the numbers that follow may be far off, and don't count as results. With 2% less and more volume (steps of 0.02 in ln V), and the shape and atoms relaxed, the pressure changes by +1.68 and −1.19 GPa, which is a bulk modulus of 71.6 GPa. Each 1% of volume changes a by −0.18% and c by 1.35%. The r²SCAN gap changes by −165 meV when squeezed and by +48 meV when stretched. Those make no single slope. The squeezed side alone gives a dE/d ln V of 8.25 eV and the stretched side 2.42, and neither counts as a result. The least direct gap changes by −162 meV when squeezed and by +48 meV when stretched. Those make no single slope. The squeezed side alone gives a dE/d ln V of 8.08 eV and the stretched side 2.42, and neither counts as a result."]}, "run_times": {"this_property": ["r²SCAN relaxation in a fixed cell, 7 runs (20 atoms, 160 k-points): from 10 s (1 step) to 21 s (4 steps) on 16 vCPUs (AMD EPYC), summing to 2.1 min.", "r²SCAN single point with band energies, 3 runs (20 atoms, 54 k-points, bands at 39 k-points): 7 to 12 s each on 16 vCPUs (AMD EPYC), summing to 27 s.", "Together these used 41 vCPU-minutes."]}}